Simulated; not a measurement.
{"formula": "Ba2YInTe5", "space_group": "Cmc2_1", "property": "relaxed structure and ground state", "method": {"name": "revPBE+D3", "program": "dft", "in_general": "The crystal is relaxed with density functional theory in a plane-wave PAW code, using revPBE+D3, with spin. That is revPBE, a GGA functional, with the D3(BJ) correction for dispersion forces. DFT starts from a learned potential's guess (PET-MAD or PET-OMat) where that lies near the starting structure, and from the starting structure too where the guess goes far. A few collinear magnetic orders are tried wherever a moment survives, and the relaxation keeps the starting symmetry unless such an order lowers it. All this is at 0 K, for perfectly ordered crystals, without zero-point energy, spin–orbit coupling or a Hubbard U.", "caveats": ["Spin–orbit coupling, which is left out, may narrow this gap. In our tests on 257 tellurides, pooled over methods from PBE and r²SCAN to hybrids and G₀W₀, it took 0.2 eV off the gap in the median, and up to 0.6."]}, "values": {"volume_Å3_per_atom": 34.83, "density_g_per_cm3": 5.91, "formation_energy_eV_per_atom": -1.314, "band_gap_eV": 0.71, "least_direct_gap_eV": 0.71, "magnetic_order": "none"}, "structure": {"cell": {"a": 4.505, "b": 19.883, "c": 13.998}, "sites": [["Ba", "4a", 0, 0.1199, 0], ["Ba", "4a", 0, 0.1302, 0.3669], ["Y", "4a", 0, 0.2084, 0.667], ["In", "4a", 0, 0.4461, 0.2495], ["Te", "4a", 0, 0.0477, 0.6288], ["Te", "4a", 0, 0.2932, 0.022], ["Te", "4a", 0, 0.3085, 0.3215], ["Te", "4a", 0, 0.3583, 0.6817], ["Te", "4a", 0, 0.4947, 0.9268]], "relaxed_in": "revPBE+D3", "starting_structure": "a measured one from the Crystallography Open Database", "before_relaxation": {"space_group": "Cmc2_1", "cell": {"a": 4.514, "b": 20.087, "c": 14.093}, "sites": [["Ba", "4a", 0, 0.119, 0], ["Ba", "4a", 0, 0.1306, 0.3666], ["Y", "4a", 0, 0.2092, 0.6642], ["In", "4a", 0, 0.4444, 0.2483], ["Te", "4a", 0, 0.0492, 0.6314], ["Te", "4a", 0, 0.292, 0.0205], ["Te", "4a", 0, 0.31, 0.3173], ["Te", "4a", 0, 0.3569, 0.6813], ["Te", "4a", 0, 0.4957, 0.9205]]}}, "measured": ["Measured at 153 K: a = 4.514 Å, b = 20.087 Å and c = 14.093 Å (Yin et al., Inorganic Chemistry, 2012; COD 4330894). The relaxed volume is 1.9% smaller. In the measured cell, the relaxed fractional coordinates put every atom within 0.07 Å of its measured place."], "notes_on_the_results": {"notes": ["Relaxed Ba₂YInTe₅: space group Cmc2_1, 18 atoms in the primitive cell, 34.83 Å³ per atom, 5.91 g/cm³", "Neighbours: Ba1 and Ba2 have 8 Te at 3.43 to 4.02 Å. Y has 6 Te at 2.99 to 3.24 Å [YTe₆ octahedron, angles 83 to 96°]. In has 4 Te (1 at 2.75, 2 at 2.82 and 1 at 2.91 Å) [InTe₄, with angles of 95, 104, 106 and 122°]. Te1 has 2 In at 2.82 Å (106° apart), 1 Y at 3.24 Å and 2 Ba at 3.79 and 4.02 Å. Te2 has 2 Y at 3.03 Å (96° apart) and 3 Ba (1 at 3.46 and 2 at 3.48 Å). Te3 has 1 In at 2.91 Å, 2 Y at 3.14 Å and 3 Ba (1 at 3.60 and 2 at 3.65 Å). Te4 has 1 Y at 2.99 Å and 4 Ba (2 at 3.43 and 2 at 3.44 Å). Te5 has 1 In at 2.75 Å and 4 Ba (2 at 3.46 and 2 at 3.51 Å). The shortest Y–In distance is 3.98 Å.", "Formation energy: −1.314 eV per atom, from bcc Ba (space group Im-3m), hcp Y (space group P6_3/mmc), fcc In (space group Fm-3m, not its usual form) and trigonal Te (space group P3_121).", "Magnetism: no moments survive from a start with parallel spins.", "Band gap (revPBE+D3): 0.71 eV, direct, at Γ. Spin–orbit coupling, which is left out, may narrow this gap. In our tests on 257 tellurides, pooled over methods from PBE and r²SCAN to hybrids and G₀W₀, it took 0.2 eV off the gap in the median, and up to 0.6."]}, "run_times": {"this_calculation": ["revPBE+D3 single point, 3 runs (18 atoms): from 33 s (81 k-points) to 60 s (20 k-points, spin-polarised) on 4 vCPUs (AMD EPYC), summing to 2.2 min.", "revPBE+D3 relaxation (18 atoms, 40 k-points, 8 steps): 42 s on 16 vCPUs (Intel Xeon).", "revPBE+D3 single point with band energies (18 atoms, 40 k-points, bands at 66 k-points): 41 s on 16 vCPUs (Intel Xeon).", "revPBE+D3 single point with band energies (18 atoms, 40 k-points, bands at 16 k-points): 36 s on 4 vCPUs (AMD EPYC).", "s-dftd3, D3 dispersion energies at several volumes (18 atoms): 1 s on 4 vCPUs (AMD EPYC).", "Together these used 33 vCPU-minutes."]}}